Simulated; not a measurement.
{"formula": "RuS2", "space_group": "Pnnm", "property": "orbital make-up of the electronic states", "method": {"name": "r²SCAN, with Löwdin's projections of the states", "program": "our DFT code", "known_error": "In our tests on 61 crystals, our DFT code and VASP agreed within 0.05 eV on a centre and 1 point on a share nine times in ten, but another choice of orbitals often changes a share by 10 to 60% of itself, and typically moves a centre by 0.1 eV, or by 0.3 for an early metal's d and 0.7 for a metal's p."}, "notes": ["Our DFT code projects the states on free atoms' orbitals, made orthogonal by Löwdin's method, and our own script averages over energy, so counts and shares are approximate.", "A shell's centre is the mean energy of the middle 80% of its filled states, over all its element's atoms, and its marks are the means around their 10% and 90% points. Its count includes its share of the bonds, so a formally empty shell has one too.", "Energies are from the valence-band top, and states are counted down to −12 eV, or −17 for S 3p. A shell may have gaps between its marks, so its centre is a mean and needn't be a level. Weight in a distant band can pull a mark far out, and the centre too.", "The shares of the highest filled and the lowest empty state are means over any states that are degenerate with them. Those within 0.3 eV can differ, since a flatter band nearby can outweigh that state.", "The rest of the states lies in shells that aren't named, such as most elements' outer s, or in no orbital, as between the atoms. Most metals' empty p shells aren't projected on, so their neighbours' counts and shares take in part of that weight."], "caution": "The crystal's structure or ground state is in some doubt; see the notes after the results.", "structure": {"cell": {"a": 4.563, "b": 5.648, "c": 3.579}, "sites": [["Ru", "2a", 0, 0, 0], ["S", "4g", 0.1969, 0.3824, 0]], "relaxed_in": "r²SCAN", "starting_structure": "a calculated one from the Alexandria database"}, "values": {"filled_shells": {"Ru 4d": {"electrons_per_atom": 7.1, "centre_eV": -2.18, "lower_mark_eV": -5.8, "upper_mark_eV": -0.5}, "S 3p": {"electrons_per_atom": 4.2, "centre_eV": -4.68, "lower_mark_eV": -7.5, "upper_mark_eV": -1.6}}, "shares_within_0.3_eV_of_the_valence_band_top_percent": {"Ru 4d": 66, "S 3p": 30, "the rest": 4}, "shares_within_0.3_eV_of_the_conduction_band_bottom_percent": {"S 3p": 78, "Ru 4d": 9, "the rest": 12}, "shares_of_the_highest_filled_state_percent": {"Ru 4d": 66, "S 3p": 31, "the rest": 3}, "shares_of_the_lowest_empty_state_percent": {"S 3p": 89, "the rest": 11}}, "ground_state": {"method": "r²SCAN", "program": "our DFT code", "energy_above_hull_meV_per_atom": 31, "magnetic_order": "none"}, "notes_on_the_results": {"notes": ["The remaining notes are on the crystal's structure and ground state.", "The crystal lies 31 meV per atom above another structure of this formula, a measured one (COD 9016356) in space group Pa-3.", "At its size, the gap in r²SCAN is typically 20 to 40% too narrow, by our tests, and can be under half the real one."]}, "run_times": {"this_property": ["Our DFT code, r²SCAN single point with density of states (6 atoms, 280 k-points, 1,920-point k-mesh for the density of states): 25 s on 4 vCPUs (AMD EPYC)."]}}